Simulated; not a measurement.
{"formula": "MnSn2F11", "space_group": "C2", "property": "relaxed structure and formation energy", "method": {"name": "r²SCAN+U (U = 1.7 eV on Mn)", "program": "dft", "known_error": "On oxides and halides with a U in our tests, it missed measured formation enthalpies by 0.03 eV per atom and volumes by 1% on average. Its competing phases and elements may have used any of our builds. Put on one zero, their energies agreed within 0.13 meV per atom in nine of ten, but about one magnetic run in fifty ended in another state."}, "notes": ["A learned potential took the relaxation's first steps, and DFT finished it. No distortion of lower symmetry was looked for, except any that an order of spins or orbitals brings, so the crystal may be unstable against one.", "The values with spin–orbit coupling rest on a further run, with no atom moved and the spins started along c. All the others leave it out.", "The hull is built from a list of measured and predicted phases of these elements, in the same method. Most of those were relaxed by a learned potential and then loosely by DFT, which in a few left the potential's cell as it was.", "The energies of the metals with a U, and of O₂, F₂ and Cl₂, each have a shift that is fitted to measured formation enthalpies.", "In our tests on fluorides of Cr and Co, the method favoured the metal's higher valence by about 0.2 eV per metal atom, which bears on the energy above the hull.", "A label such as Mn1 counts that element's sites, in the structure's order.", "The formation energy is relative to Mn's fitted energy, grey Sn and F₂'s fitted energy.", "Our list of phases has no other structure of this formula, so none was compared.", "In our tests on five chlorides and bromides, the gap in r²SCAN with a U was up to 1.5 eV too narrow. We have tested no fluoride, whose gap may be several eV too narrow.", "r²SCAN+U can choose the wrong magnetic order, or give one to a crystal that really has none."], "caution": "Some of these results are doubtful; see the notes after them.", "values": {"formation_energy_eV_per_atom": -2.611, "energy_above_hull_meV_per_atom": 67, "band_gap_eV": 1.3, "gap_is_direct": true, "least_direct_gap_eV": 1.3, "density_g_per_cm3": 4.67, "volume_Å3_per_atom": 12.73, "magnetic_order": "ferromagnetic", "kind_of_order_is_decided_in_this_method": true, "net_moment_μB_per_formula_unit": 4.0, "formation_energy_with_spin_orbit_eV_per_atom": -2.607, "band_gap_with_spin_orbit_eV": 1.3, "dimensions_of_bonding": 3, "is_polar": true, "nearest_neighbours_Å": {"Mn–F": 1.82, "Sn–F": 1.89}, "neighbours": {"Mn1 and Mn2": "6 F at 1.82 to 2.03 Å [MnF₆ octahedron, uneven bonds, angles 77 to 115°]", "Sn1 and Sn2": "7 F at 1.89 to 2.14 Å", "F1 and F2": "1 Sn at 1.89 to 1.90 Å", "F3, F4, F5, F6, F7 and F8": "1 Mn at 1.82 to 2.03 Å and 1 Sn at 1.99 to 2.14 Å (Mn–F–Sn 141 to 161°)", "F9, F10 and F11": "2 Sn at 2.03 to 2.10 Å (152 to 161° apart)"}, "shortest_distances_of_other_pairs_Å": {"Mn–Sn": 3.8}, "lowest_mixture_of_other_formulas": [{"formula": "SnF4", "space_group": "I4/mmm", "share_of_atoms": 0.714, "formation_energy_eV_per_atom": -2.639, "structure_is_from": "the Materials Project"}, {"formula": "MnF3", "space_group": "C2/c", "share_of_atoms": 0.286, "formation_energy_eV_per_atom": -2.774, "structure_is_from": "the Materials Project"}], "energy_above_that_mixture_meV_per_atom": 67}, "structure": {"cell": {"a": 13.084, "b": 7.839, "c": 9.233, "beta": 131.18}, "sites": [["Mn", "2a", 0, 0, 0], ["Mn", "2b", 0, 0.3288, 0.5], ["Sn", "4c", 0.2304, 0.7888, 0.9376], ["Sn", "4c", 0.2494, 0.4886, 0.4442], ["F", "4c", 0.0547, 0.7025, 0.7313], ["F", "4c", 0.0784, 0.4929, 0.1918], ["F", "4c", 0.0906, 0.0059, 0.2569], ["F", "4c", 0.1064, 0.1267, 0.5224], ["F", "4c", 0.1022, 0.3284, 0.7626], ["F", "4c", 0.1132, 0.1912, 0.0254], ["F", "4c", 0.1396, 0.8472, 0.0481], ["F", "4c", 0.1434, 0.465, 0.5383], ["F", "4c", 0.1982, 0.8578, 0.6933], ["F", "4c", 0.2147, 0.7411, 0.467], ["F", "4c", 0.2522, 0.5464, 0.0527]], "relaxed_in": "r²SCAN+U (U = 1.7 eV on Mn)", "before_relaxation": {"source": "a calculated one from the Alexandria database", "space_group": "C2", "cell": {"a": 13.343, "b": 7.977, "c": 9.479, "beta": 131.08}, "sites": [["Mn", "2a", 0, 0, 0], ["Mn", "2b", 0, 0.3156, 0.5], ["Sn", "4c", 0.2312, 0.7876, 0.938], ["Sn", "4c", 0.2457, 0.4858, 0.4428], ["F", "4c", 0.0571, 0.7076, 0.7267], ["F", "4c", 0.0759, 0.5005, 0.1941], ["F", "4c", 0.1003, 0.0069, 0.2577], ["F", "4c", 0.1032, 0.1154, 0.5117], ["F", "4c", 0.107, 0.3185, 0.761], ["F", "4c", 0.1084, 0.1903, 0.0127], ["F", "4c", 0.1348, 0.8465, 0.0385], ["F", "4c", 0.1372, 0.4575, 0.5306], ["F", "4c", 0.2092, 0.8578, 0.7037], ["F", "4c", 0.2128, 0.7401, 0.4664], ["F", "4c", 0.2445, 0.543, 0.0436]]}}, "notes_on_the_results": {"notes": ["Through its 6 F, each Mn shares corners with 6 Sn. Through its 7 F, each Sn shares corners with 3 Mn and 3 Sn.", "Occupations of the d shells' natural orbitals, out of 1 for each spin, with U = 1.7 eV on Mn: Mn1, majority 0.99 × 3, 0.98, 0.32 and minority 0.19, 0.13, 0.07 × 2, 0.05; Mn2, majority 0.99 × 3, 0.98, 0.32 and minority 0.19, 0.12, 0.07 × 2, 0.06.", "The electrons with a U may settle in several states, and this is the lowest that a search found in this cell.", "The band gap is direct, at Γ. Both edges of the gap belong to the majority spin."]}, "run_times": {"relaxation_and_ground_state": ["The learned potential PET-OMat, first guess at the structure, which DFT may not use (28 atoms): 11 s on 4 vCPUs (AMD EPYC).", "r²SCAN+U single point, 15 runs (spin-polarised): from 12 s (28 atoms, 30 k-points, light settings) to 2.6 min (56 atoms, 64 k-points) on 16 vCPUs (AMD EPYC), summing to 7.9 min.", "r²SCAN+U single point, 5 runs (28 atoms, spin-polarised, light settings): from 20 s (18 k-points) to 35 s (24 k-points) on 4 vCPUs (AMD EPYC), summing to 2.0 min.", "r²SCAN+U search for the lowest filling of the orbitals, 2 runs (28 atoms, spin-polarised, light settings): 27 s (2×2×2 k-mesh) and 51 s (8 k-points) on 4 vCPUs (AMD EPYC).", "r²SCAN+U relaxation (28 atoms, 3×3×3 k-mesh, spin-polarised, 9 steps): 45 s on 16 vCPUs (AMD EPYC).", "r²SCAN+U single point with band energies, 3 runs (28 atoms, spin-polarised): from 16 s (18 k-points, bands at 11 k-points) to 83 s (128 k-points, bands at 68 k-points) on 16 vCPUs (AMD EPYC), summing to 2.4 min.", "r²SCAN+U+SOC single point with band energies (28 atoms, 18 k-points, bands at 11 k-points): 38 s on 16 vCPUs (AMD EPYC).", "Together these used 3.4 vCPU-hours."]}}